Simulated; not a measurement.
{"formula": "Sc2Te3", "space_group": "Fdd2", "property": "refractive index and optical absorption", "method": {"name": "r²SCAN+rVV10 by independent particles, moved to HSE06's gap, without excitons, local fields, phonons or spin–orbit coupling", "program": "dft", "known_error": "In our tests on 54 crystals with direct gaps over 1.2 eV, it missed the refractive index measured below the gap by 3% on average, while Abbe numbers were about a quarter too high, and absorption near the edge was often only half the measured."}, "notes": ["If p, d or f levels of Te form a band edge, spin–orbit coupling mixes them, which can brighten a weak or forbidden transition, though not one that parity forbids.", "Coordinates of k are in the reciprocal axes of the conventional cell.", "The remaining notes are on the crystal's structure and ground state.", "Without spin–orbit coupling, a narrow gap in r²SCAN+rVV10 of a compound of Sb, Te, Hg or Tl can be too wide as well as too narrow.", "With spin–orbit coupling a gap in r²SCAN+rVV10 is usually too narrow, so it needn't be nearer the real one than the gap without."], "caution": "Some of these results are doubtful; see the notes after them.", "values": {"refractive_index_at_long_wavelengths": 3.45, "electronic_permittivity": 11.9, "refractive_index_at_589_nm": 3.61, "refractive_index_at_589_nm_by_polarisation": {"along a": 3.29, "along b": 4.06, "along c": 3.45}, "birefringence_at_long_wavelengths": 0.544, "birefringence_at_589_nm": 0.769, "abbe_number": null, "onset_of_direct_absorption_at_1_per_μm_eV": 0.99, "onset_above_band_gap_eV": 0.02, "onset_of_direct_absorption_at_10_per_μm_eV": 1.28, "direct_absorption_at_589_nm_per_μm": 20, "efficiency_of_an_ideal_solar_cell_0.5_μm_thick_by_direct_absorption_percent": 30.3}, "structure": {"cell": {"a": 11.969, "b": 12.85, "c": 7.962}, "sites": [["Sc", "16b", 0.0473, 0.1323, 0], ["Te", "8a", 0, 0, 0.6984], ["Te", "16b", 0.0773, 0.1983, 0.351]], "relaxed_in": "r²SCAN+rVV10", "starting_structure": "a calculated one from the Alexandria database"}, "ground_state": {"method": "r²SCAN+rVV10", "program": "dft", "energy_above_hull_meV_per_atom": 96, "magnetic_order": "none"}, "notes_on_the_results": {"notes": ["Every transition is moved up by 0.32 eV, which makes the least direct gap 0.97 eV, as in HSE06. That is also its band gap.", "The transition across r²SCAN+rVV10's least direct gap, at a point near k = (0.11, 0, 0), is weak: its Kane energy 2|p|²/m is 0.27 eV, as a mean over polarisations (0.73 along a, 0.00 along b and 0.07 along c). The first transition at that point whose mean Kane energy is 1 eV or more lies 0.23 eV higher.", "The polarisations' onsets lie close together: their spread, from where one reaches 1 per μm to where all do, is 0.04 eV.", "Up to 8 eV, the mean ε₂, smoothed by 0.1 eV, has peaks of 8.0 at 1.4 eV and 11 at 2.6 eV.", "Light of 589 nm lies above the direct gap, so the index there is the real part of a complex one, which we haven't tested and which can change fast with the wavelength. The mean index doesn't rise from 656 nm to 486, where it is 3.53 and 3.42, so it has no Abbe number.", "Sunlight (AM1.5G) offers 50.2 mA/cm² above the band gap of 0.97 eV, of which a film 500 nm thick on a mirror, with no reflection at its front, absorbs 48.6. With only the radiative loss of a perfect absorber with that gap, a film's efficiency would be 30.3%.", "Spin–orbit coupling, which is left out, narrows the least direct gap by 0.24 eV, and may move the onsets by as much.", "The onsets share the error of HSE06's gap. In our tests on 27 semiconductors to which it gave under 1 eV, HSE06 missed the measured gap by 0.2 eV on average.", "The remaining notes are on the crystal's structure and ground state.", "The crystal lies 96 meV per atom above another structure of this formula, a measured one (COD 9008008) in space group Fddd."]}, "run_times": {"this_property": ["HSE06 single point with band energies (10 atoms, 45 k-points, bands at 5 k-points): 42 s on 16 vCPUs (Intel Xeon).", "r²SCAN+rVV10 single point with independent-particle optics (10 atoms, 5×5×5 k-mesh, 144 bands, k·p interpolation between the k-points): 1.7 min on 4 vCPUs (Intel Xeon).", "r²SCAN+rVV10 single point with independent-particle optics (10 atoms, 5×5×5 k-mesh, 1 k-point for the optics, 37 empty bands): 60 s on 4 vCPUs (Intel Xeon).", "Together these used 22 vCPU-minutes."]}}